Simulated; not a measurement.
{"formula": "Ca3Mg2Fe(CO3)6", "space_group": "P-1", "property": "band gap", "method": {"name": "HSE06, without phonons or spin–orbit coupling", "program": "dft", "known_error": "In our tests on 44 magnetic insulators of 3d metals, HSE06 missed the measured gap, mostly an edge of absorption, by 0.7 eV on average, and was usually too wide."}, "notes": ["Excitations within a partly filled d shell can absorb light far below this gap.", "The remaining notes are on the crystal's structure and ground state.", "r²SCAN+U can choose the wrong magnetic order, or give one to a crystal that really has none."], "values": {"band_gap_eV": 4.12, "gap_type": null, "least_direct_gap_eV": null, "sizes_of_the_largest_moments_within_atomic_spheres_μB": {"Fe": 3.49}}, "structure": {"cell": {"a": 4.819, "b": 6.019, "c": 12.374, "alpha": 100.4, "beta": 89.61, "gamma": 113.69}, "sites": [["Ca", "1a", 0, 0, 0], ["Ca", "2i", 0.345, 0.6661, 0.6697], ["Mg", "2i", 0.3316, 0.6682, 0.166], ["Fe", "1b", 0, 0, 0.5], ["C", "2i", 0.0127, 0.0151, 0.7496], ["C", "2i", 0.3234, 0.6466, 0.9192], ["C", "2i", 0.3368, 0.6867, 0.4134], ["O", "2i", 0.0678, 0.9089, 0.6574], ["O", "2i", 0.0721, 0.691, 0.4225], ["O", "2i", 0.1254, 0.5664, 0.8367], ["O", "2i", 0.2113, 0.0989, 0.8322], ["O", "2i", 0.2457, 0.9711, 0.2393], ["O", "2i", 0.2648, 0.7439, 0.0129], ["O", "2i", 0.4063, 0.5995, 0.3198], ["O", "2i", 0.4155, 0.3617, 0.0932], ["O", "2i", 0.4756, 0.2383, 0.5014]], "relaxed_in": "r²SCAN+U (U = 2.5 eV on Fe)", "starting_structure": "a calculated one from the Materials Project"}, "ground_state": {"method": "r²SCAN+U", "program": "dft", "energy_above_hull_meV_per_atom": 0, "band_gap_eV": 3.44, "magnetic_order": "antiferromagnetic"}, "notes_on_the_results": {"notes": ["Whether the gap is direct is left open, since the calculated cell, of 60 atoms, is nearly 6 copies of a smaller one, whose bands it folds together."]}, "run_times": {"this_property": ["HSE06 single point with band energies (60 atoms, 12 k-points, bands at 6 k-points, spin-polarised): 1.9 min on 32 vCPUs (AMD EPYC)."]}}